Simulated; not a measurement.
{"formula": "Ta2P", "space_group": "Pnnm", "property": "orbital make-up of the electronic states", "method": {"name": "r²SCAN, with Löwdin's projections of the states", "program": "our DFT code", "known_error": "In our tests on 61 crystals, our DFT code and VASP agreed within 0.05 eV on a centre and 1 point on a share nine times in ten, but another choice of orbitals often changes a share by 10 to 60% of itself, and typically moves a centre by 0.1 eV, or by 0.3 for an early metal's d and 0.7 for a metal's p."}, "notes": ["Our DFT code projects the states on free atoms' orbitals, made orthogonal by Löwdin's method, and our own script averages over energy, so counts and shares are approximate.", "A shell's centre is the mean energy of the middle 80% of its filled states, over all its element's atoms, and its marks are the means around their 10% and 90% points. Its count includes its share of the bonds, so a formally empty shell has one too.", "Energies are from the Fermi level, and states are counted down to −17 eV. A shell may have gaps between its marks, so its centre is a mean and needn't be a level. Weight in a distant band can pull a mark far out, and the centre too.", "Densities of states are of both spins, and are converged to about 5%, except beside narrow peaks and in dips. Those at the Fermi level are averaged over about 0.1 eV, so beside a steep edge they take in its tail.", "The rest of the states lies in shells that aren't named, such as most elements' outer s, or in no orbital, as between the atoms. Most metals' empty p shells aren't projected on, so their neighbours' counts and shares take in part of that weight.", "These states are calculated without spin–orbit coupling, which would split Ta 5d."], "values": {"filled_shells": {"Ta 5d": {"electrons_per_atom": 4.2, "centre_eV": -3.12, "lower_mark_eV": -7.4, "upper_mark_eV": -0.9}, "P 3p": {"electrons_per_atom": 3.6, "centre_eV": -5.44, "lower_mark_eV": -7.5, "upper_mark_eV": -2.9}}, "states_at_the_fermi_level_per_eV_per_atom": 0.39, "mean_states_per_eV_per_atom_in_ranges_from_the_fermi_level": {"−1.5 to 0 eV": 0.42, "−0.3 to 0 eV": 0.38, "0 to 0.3 eV": 0.45, "0 to 1.5 eV": 0.55}, "shares_at_the_fermi_level_percent": {"Ta 5d": 86, "P 3p": 6, "the rest": 8}, "states_at_the_fermi_level_per_eV_per_atom_of_its_element": {"Ta 5d": 0.5, "P 3p": 0.075}}, "structure": {"cell": {"a": 11.572, "b": 14.433, "c": 3.406}, "sites": [["Ta", "4g", 0.0294, 0.1098, 0], ["Ta", "4g", 0.088, 0.5798, 0], ["Ta", "4g", 0.3049, 0.7055, 0], ["Ta", "4g", 0.3487, 0.4774, 0], ["Ta", "4g", 0.3788, 0.9228, 0], ["Ta", "4g", 0.4201, 0.2451, 0], ["P", "4g", 0.076, 0.2951, 0], ["P", "4g", 0.1851, 0.8486, 0], ["P", "4g", 0.2548, 0.084, 0]], "relaxed_in": "r²SCAN", "starting_structure": "a calculated one from the Materials Project"}, "ground_state": {"method": "r²SCAN", "program": "our DFT code", "energy_above_hull_meV_per_atom": 0, "magnetic_order": "none"}, "notes_on_the_results": {"notes": ["Within 1.5 eV of the Fermi level the density of states, per eV and atom and averaged over about 0.1 eV, is highest (0.69) at +1.45 eV. Within 1.5 eV of the Fermi level it is lowest (0.28) at −0.45 eV."]}, "run_times": {"this_property": ["Our DFT code, r²SCAN single point with density of states (36 atoms, 90 k-points, 570-point k-mesh for the density of states): 2.3 min on 16 vCPUs (AMD EPYC)."]}}